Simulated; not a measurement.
{"material": "amorphous Al₆₇Si₁₈Bi₁₅ oxide", "nominal_atomic_percent": {"Al": 25.87, "Bi": 5.79, "O": 61.39, "Si": 6.95}, "how_its_cells_were_made": "The learned potential PET-MAD-S 1.6 cooled 6 melts of about 101 atoms (starting temperature 3200 to 3400 K) at 71 to 76 K/ps, with its pressure corrected to DFT's, to 45% of their starting temperature, and then to 300 K in a few ps. VASP, in r²SCAN+rVV10 without spin, then relaxed each glass's atoms and volume at 0 K. Springs kept the hot anions from pairing. So fast a quench leaves more disorder than a real glass has, and the composition may really crystallise or unmix.", "cell": "Number 5 of 6. One cell's values scatter about the glass's.", "atoms_in_the_cell": {"Al": 27, "Bi": 5, "O": 62, "Si": 7}, "structure": {"method": "A learned potential's quench, last relaxed in r²SCAN+rVV10 by our DFT code.", "cubic_cell_side_angstrom": 10.738, "positions_angstrom": {"Al": [[1.61, 7.83, 0.23], [0.2, 4.98, 1.2], [6.75, 2.68, 10.46], [9.23, 0.4, 5.45], [2.81, 6.65, 7.88], [7.44, 2.62, 4.17], [4.3, 4.07, 1.24], [1.53, 2.22, 1.69], [3.13, 1.43, 10.38], [9.89, 3.04, 10.42], [6.33, 9.98, 2.22], [3.35, 6.82, 2.55], [8.88, 9.35, 7.56], [0.25, 1.03, 7.95], [3.85, 8.16, 5.36], [5.92, 6.55, 3.39], [8.36, 9.43, 0.02], [8.8, 7.83, 4.66], [8.67, 4.5, 2.57], [6.7, 1.27, 7.63], [8.72, 1.31, 1.7], [0.17, 6.98, 3.14], [2.38, 4.08, 9.61], [0.08, 0.37, 0.18], [1.4, 1.82, 4.9], [3.56, 2.37, 7.17], [7.25, 5.42, 5.5]], "Bi": [[5.53, 6.07, 9.86], [0.81, 8.96, 5.46], [4.82, 0.45, 5.1], [0.19, 4.42, 6.96], [2.67, 10.1, 2.59]], "O": [[9.16, 7.84, 2.89], [4.8, 10.48, 2.83], [4.19, 0.09, 10.47], [0.81, 2.43, 7.0], [5.18, 8.8, 6.26], [3.5, 3.98, 3.71], [3.0, 2.5, 8.91], [2.05, 1.49, 3.22], [2.91, 1.46, 5.78], [1.16, 3.68, 4.83], [10.39, 7.08, 4.98], [7.55, 0.34, 2.66], [7.71, 2.62, 7.55], [8.32, 2.1, 0.07], [9.67, 0.27, 7.15], [6.27, 1.19, 9.43], [0.85, 4.01, 10.47], [9.47, 4.02, 8.77], [1.06, 8.55, 3.34], [0.65, 6.69, 1.12], [10.49, 8.42, 7.82], [8.24, 7.73, 0.41], [8.07, 4.28, 4.48], [10.61, 1.53, 9.56], [0.63, 9.27, 10.4], [1.79, 0.74, 0.55], [6.79, 4.18, 9.38], [3.08, 9.66, 4.77], [1.97, 6.08, 3.48], [5.56, 9.29, 8.85], [7.72, 5.24, 7.13], [9.04, 9.35, 5.47], [5.76, 3.25, 0.97], [9.4, 10.45, 0.99], [6.57, 8.17, 2.45], [7.4, 5.86, 2.29], [4.01, 3.86, 6.35], [7.28, 6.99, 4.73], [5.04, 1.43, 7.17], [7.06, 10.41, 7.06], [9.33, 4.39, 0.81], [1.99, 7.75, 9.12], [8.3, 2.76, 2.66], [3.14, 2.74, 0.85], [6.59, 9.93, 0.42], [5.58, 5.26, 4.77], [10.19, 5.36, 2.9], [4.38, 7.44, 3.86], [4.52, 6.48, 8.18], [2.59, 7.41, 6.32], [1.42, 3.97, 2.18], [0.08, 0.68, 4.79], [8.64, 9.87, 9.19], [7.57, 8.03, 7.46], [4.64, 5.68, 2.06], [5.63, 2.69, 4.44], [10.52, 1.92, 1.33], [3.03, 7.93, 1.24], [3.76, 4.93, 10.41], [7.86, 1.37, 5.24], [1.95, 5.08, 8.14], [1.45, 10.43, 8.18]], "Si": [[4.65, 3.92, 4.88], [6.31, 9.0, 7.4], [5.64, 10.48, 9.94], [7.94, 7.37, 1.92], [7.94, 4.06, 8.18], [1.93, 4.45, 3.64], [0.9, 9.02, 8.77]]}}, "density": {"method": "The volume that VASP's r²SCAN+rVV10 gave after the learned potential's quench.", "known_error": "It was 4% from the measured density (root mean square) in 45 oxide glasses and dense films.", "g_per_cm3": 3.97}, "thermal_conductivity": {"method": "Calculated by the harmonic theory of Allen and Feldman, in r²SCAN+rVV10 without spin, by our plane-wave PAW DFT code. That relaxed the cell's atoms again at its volume, to 0.003 eV/Å, and found its force constants by perturbation theory, at 500 eV and Γ. They were interpolated to 4×4×4 wavevectors, with the long-ranged forces of the Born charges. A mode's diffusivity sums its couplings to the others by the heat flux, and we gave that sum's delta function a Gaussian's standard deviation of 1.4 meV, which is four spacings of the lower half of the modes. The modes have Bose–Einstein statistics, and the structure is frozen at every temperature. Anharmonicity, the long free paths of sound waves, any electrons' heat and a film's interfaces are left out.", "known_error": "It usually reads low, and it failed its check on films. For about 55 bulk oxide glasses at room temperature, it gave a median 0.8 of the measured value, and 0.65 to 1.1 for eight in ten. About a quarter of those were measured as diffusivities, which we multiplied by our own heat capacities. For 19 oxide and nitride films the median was 0.8 too, but that range was 0.5 to 1.6, and it predicted the changes between one laboratory's films no better than assuming none. In–Zn and In–Ga–Zn oxides read 0.45 to 0.75, and no oxide of Hf or Zr could be checked. Other temperatures are nearly unchecked, and the cold values can be much lower still, as Si₃N₄'s was at 100 K.", "cautions": ["Some of these results are doubtful; see the notes after them."], "at_300_k_w_per_m_k": 0.996, "along_x_y_and_z_at_300_k_w_per_m_k": [1.0, 0.929, 1.06], "by_temperature_w_per_m_k": {"100 K": 0.406, "150 K": 0.624, "200 K": 0.788, "250 K": 0.909, "300 K": 0.996, "400 K": 1.11, "500 K": 1.17, "600 K": 1.21}, "notes_on_the_results": {"cautions": ["In this cell, some interpolated modes away from Γ are imaginary, and are left out."]}}, "dielectric_response": {"method": "Perturbation theory in r²SCAN+rVV10 by our DFT code, on a shifted 2×2×2 mesh, with the ions' part from the harmonic modes at Γ. One soft mode can dominate that part in a cell.", "known_error": "These weren't themselves checked against measurements. In 356 oxide cells both constants were a median 2% above those of a method in VASP, whose static constant erred by about 25% against measured oxides. That one was 1.6 to 1.8 times too high for five of nine films with much La or Zr, and only 0.4 to 0.6 of the four highest measured constants, those of Nb₂O₅, SrTa₂O₆, LaLuO₃ and a bismuth borate.", "electronic_dielectric_constant": 3.04, "static_dielectric_constant": 10.7, "mean_born_charges_e": {"Al": 2.78, "Bi": 3.77, "O": -1.88, "Si": 3.19}}, "run_times": ["r²SCAN+rVV10 relaxation, perturbation theory with a field and Allen–Feldman sums in our DFT code (101 atoms): 475 s on 16 vCPUs (AMD EPYC)."]}